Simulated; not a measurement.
{"property": "core-level binding energies and their shifts (XPS)", "surface": "amorphous SiO₂ with 4.1 OH per nm²", "species": "What this step leaves on the surface.", "step": "Later ligand exchange, on amorphous SiO₂ with 4.1 OH per nm²: first NbF₅ monomer binds at O–H and loses F as HF; and in this step the grafted group loses F as HF to another O–H", "equation": "O–H* + O–NbF₄* → (O)₂NbF₃* + HF", "notation": "A star marks what is bound to the surface. The atoms before a grafted atom count the surface's hydrogens that its ligands have taken, and it may be bonded to more.", "molecules": ["NbF₅, niobium pentafluoride", "HF, hydrogen fluoride"], "structure_from": "r²SCAN+rVV10 in our DFT code relaxed it, after a search with a learned potential. In that functional the step's energy is +1.16 eV, where a negative one is downhill. That doesn't show that the step occurs, and the product may have lower forms.", "series": ["Core levels after a step on amorphous SiO₂ with 4.1 OH per nm²: first MF₅ binds at O–H and loses F as HF; and in this step the grafted group loses F as HF to another O–H, changing the central atom M", "Core levels after a step on amorphous SiO₂ with 4.1 OH per nm²: first NbL₅ binds at O–H and loses L as HL; and in this step the grafted group loses L as HL to another O–H, changing the ligand L"], "slab": "The slab was cut from a glass that the learned potential PET-MAD-S 1.6 quenched from the melt, and that r²SCAN+rVV10 relaxed to zero stress. Its lower part is held, and the cut bonds there are capped with H or OH. That potential chose which silanols to condense, and annealed the top, and r²SCAN+rVV10 then chose among several forms. Here its cell has 60 O, 29 Si, 10 H, Nb and 3 F in all, on 1.45 nm², which makes 0.69 of the added species per nm². This is one patch of 1.5 nm² of one glass, whose sites differ from each other and from other patches'. It has strained small rings, and hollows about 5 Å deep. The clean face is metastable, as a rearranged form of a slab of 101 atoms lies about 1.6 eV lower in r²SCAN+rVV10.", "definition": "A binding energy is the energy that takes one electron out of that atom's core shell, with the other electrons relaxed and the nuclei held, as in the main line of an X-ray photoelectron spectrum (XPS). It counts from the clean face's vacuum level, with the substrate's own lines held where they are on the clean face, as spectra are aligned in practice. A measured spectrum counts from the sample's Fermi level, and so lies several eV lower, so it's the distances between the lines here, the substrate's included, that compare with one. A shift is this line less the other, so that a positive one is a higher binding energy. Its initial-state part is the change in the depth of the shell's Kohn–Sham level without a hole, and its final-state part is the rest, which is negative where the hole is better screened. Satellites, multiplets and vibrations are left out.", "method": "Plane-wave PAW DFT in VASP 6.6.1, in r²SCAN, HSE06 and PBEsol, all on that one structure, with a cutoff of 450 eV, real-space projectors, Gaussian smearing of 0.05 eV, the Γ point, and the Coulomb kernel cut off across the vacuum. The PAW files are O, Si_GW, H, Nb_sv and F. Each energy is the difference of two self-consistent total energies, with and without the hole (ΔSCF). The hole is spherical and has no spin, and the rest of the core is frozen. The runs have no spin. The electron leaves the slab. Our own classical correction turns the thin slab, with a hole in every cell, into a thick solid with one hole. It treats the hole as a charge in a layered dielectric (after Komsa and Pasquarello, Phys. Rev. Lett. 110, 095505, 2013), whose permittivity is the slab's own answer to a field in r²SCAN. With a hole the bands' fillings are held, with few or no empty bands, so VASP's warnings of too few bands and of their order are expected. The energy is minimised until a step gains under 3 meV, or for at most 16 steps (twice, if those still gain over 30), in PBEsol from the ground state's orbitals, and then in each other functional from the last one's. That aims at the state which grows out of the ground state, though where the hole pulls an empty level down, electrons can drift into it. Charges are Bader's, from critic2, and count the hole's own. They're only a rough guide to a shift, since a hole makes its atom's basin swell, and the border between two atoms of one element moves easily. So a species' gain of Bader electrons overstates what the hole draws from the slab, most of all where its atom is bonded to the surface. A bond here is a distance within about 0.4 Å of the sum of two covalent radii.", "scale": "The calculation gives only differences, so each functional is made to match one measured line of each element, which no shift depends on: Nb 3d5/2 at 202.3 eV from the Fermi level in niobium (as given by the X-Ray Data Booklet), with HSE06 made to match r²SCAN on NbCl5 gas instead; F 1s at 694.31 eV in HF gas (as given by Beach, 1985); O 1s at 539.9 eV in H2O gas (as given by Ozaki et al., 2016); Si 2p3/2 at 107.1 eV in SiH4 gas (our estimate from the 107.3 eV that Ozaki et al., 2016 give for Si 2p, which we take for the doublet's centre). ", "known_errors": "Our lab check was on OH, water and small molecules on oxides, half of them on TiO₂. r²SCAN missed 14 measured shifts between two lines of one element in one sample by 0.30 eV on average, or 11% of their mean size (HSE06 by 0.31 eV and PBEsol by 0.29 eV), and by 1.1 at most, and had the right sign in 14 of the 14 of 0.2 eV or more. It missed 4 distances between lines of unlike elements by 0.34 eV on average, or 0.16% (HSE06 by 0.26 eV and PBEsol by 0.53 eV), and by 0.5 at most. That met our own marks. It had no case like this one, with such a species on this sort of substrate, so these values' errors may be larger. A transition metal's own line in a compound is less sure: r²SCAN missed 6 measured shifts of Ti, Cr, Fe and Co between gases by 0.45 eV on average, or 18% (HSE06 by 0.30 eV). The scale of Nb is set in a metallic crystal, and carries over to other materials less well. On such scales r²SCAN's binding energies of gases were off from measurements by -0.1 to +0.1 eV for Sn, -1.2 to -0.3 eV for Ti, -1.1 to -0.3 eV for Cr, +0.3 to +0.4 eV for Fe and +0.2 to +0.9 eV for Co (at most 0.3%), and no other element was tested. A distance between such a line and another element's has that error too, and shifts between like compounds should be surer. On the molecules by which we chose the PAW files, r²SCAN's shifts differed on average from those of all-electron PySCF, whose whole core relaxes, by 0.12 eV for Nb (5%; 2 molecules; 0.08 eV in the final-state part alone), 0.03 eV for F (3%; 8 molecules; 0.01 eV in the final-state part alone), 0.03 eV for O (2%; 8 molecules; 0.05 eV in the final-state part alone) and 0.18 eV for Si (7%; 6 molecules; 0.11 eV in the final-state part alone). In tests on a few insulators and semiconductors, a line moved by 0.03 eV on average and 0.16 at most with the holes twice as far apart, at the same coverage (21 holes, in PBEsol); by 0.03 eV on average and 0.10 at most with a thicker slab (9 holes, in PBEsol); by 0.01 eV on average and 0.08 at most with a finer k-mesh (15 holes, in PBEsol); by 0.03 eV on average and 0.13 at most with a cutoff of 600 eV and exact projectors (9 holes, in r²SCAN). Between our thin slabs of one compound, the distance of the substrate's own lines from each other varies by up to about 0.4 eV (0.7 in SrTiO₃). No shift of a surface species from a free molecule was checked against measurements, and such a one also has the error of the face's vacuum level. The lines are for this coverage, and include the field of the species in the other cells. In three PBEsol tests outside metals, a quarter of the coverage moved a line by 0.14 to 0.37 eV, or 14 to 27% of the species' change to the vacuum level. A line also depends on its structure: bonds 0.02 Å shorter moved one molecule's Hf 4f by 0.22 eV.", "substrate": {"about": "Its own lines are of a hole on one atom near the clean slab's middle, which is only 5 Å under its outermost atoms, moved by their initial-state shifts to the mean of that element's atoms there.", "binding_energy_eV": {"Si 2p3/2": {"r²SCAN": 108.86, "HSE06": 108.91, "PBEsol": 108.59}, "O 1s": {"r²SCAN": 538.2, "HSE06": 538.17, "PBEsol": 538.16}}, "standard_deviation_of_those_atoms'_levels_in_r²SCAN_eV": {"Si": 0.18, "O": 0.16}, "electronic_permittivity_in_the_slab's_middle_in_r²SCAN": 2.3, "change_of_the_vacuum_level_from_the_clean_face's_in_r²SCAN_eV": 0.1}, "lines": [{"line": "Nb 3d5/2", "atom": "Nb1", "which_is": "Nb in F3Nb, bonded to 3 F, and to 3 O of the surface", "atoms_like_it_with_itself": 1, "bond_lengths_ang": {"F": [1.87, 1.9, 1.93], "surface O": [1.88, 1.88, 2.36]}, "height_over_the_clean_face's_outermost_heavy_atom_ang": 0.2, "doubt": "Its energy was slow to settle, probably as electrons drifted into a level that the hole pulls down. So every functional's value may include some or all of that transfer, and a measured line may be split, or lie higher. ", "binding_energy_eV": {"r²SCAN": 214.81, "HSE06": 215.05, "PBEsol": 214.15}, "shifts": [{"from": "free NbF5's Nb bonded to 5 F", "eV": {"r²SCAN": -2.31, "HSE06": -2.31, "PBEsol": -2.36}, "initial-state_part_in_r²SCAN_eV": -0.75, "final-state_part_in_r²SCAN_eV": -1.56}], "in_r²SCAN": {"bader_charge_without_and_with_the_hole_e": [2.98, 2.88], "species'_gain_of_bader_electrons_with_the_hole": 0.69, "correction_for_the_hole's_images_already_included_eV": 2.32}}, {"line": "F 1s", "atom": "F2", "which_is": "F in F3Nb, bonded to Nb", "atoms_like_it_with_itself": 3, "bond_lengths_ang": {"Nb": [1.9]}, "height_over_the_clean_face's_outermost_heavy_atom_ang": -1.5, "binding_energy_eV": {"r²SCAN": 691.09, "HSE06": 691.08, "PBEsol": 691.0}, "shifts": [{"from": "free NbF5's F bonded to Nb (the mean of 5 such atoms, at 692.94 eV in r²SCAN, which lie from 692.44 to 693.28)", "eV": {"r²SCAN": -1.85, "HSE06": -1.9, "PBEsol": -1.93}, "initial-state_part_in_r²SCAN_eV": -0.72, "final-state_part_in_r²SCAN_eV": -1.13}], "in_r²SCAN": {"bader_charge_without_and_with_the_hole_e": [-0.68, 0.0], "species'_gain_of_bader_electrons_with_the_hole": 0.26, "range_of_the_like_atoms'_initial-state_shifts_from_this_one_eV": [-0.24, 0.06], "correction_for_the_hole's_images_already_included_eV": 2.26}}, {"line": "O 1s", "atom": "O3", "which_is": "surface O bonded to H and Si, and to Nb of the species", "atoms_like_it_with_itself": 1, "bond_lengths_ang": {"H": [0.96], "Si": [1.67], "species Nb": [2.36]}, "height_over_the_clean_face's_outermost_heavy_atom_ang": 0.0, "binding_energy_eV": {"r²SCAN": 540.04, "HSE06": 540.07, "PBEsol": 539.94}, "shifts": [{"from": "the substrate's own line", "eV": {"r²SCAN": 1.84, "HSE06": 1.9, "PBEsol": 1.78}, "initial-state_part_in_r²SCAN_eV": 1.32, "final-state_part_in_r²SCAN_eV": 0.52}], "in_r²SCAN": {"bader_charge_without_and_with_the_hole_e": [-1.42, null], "correction_for_the_hole's_images_already_included_eV": 2.32}}, {"line": "O 1s", "atom": "O4", "which_is": "surface O bonded to Si, and to Nb of the species", "atoms_like_it_with_itself": 1, "bond_lengths_ang": {"Si": [1.62], "species Nb": [1.88]}, "height_over_the_clean_face's_outermost_heavy_atom_ang": -0.5, "binding_energy_eV": {"r²SCAN": 537.48, "HSE06": 537.52, "PBEsol": 537.49}, "shifts": [{"from": "the substrate's own line", "eV": {"r²SCAN": -0.72, "HSE06": -0.64, "PBEsol": -0.67}, "initial-state_part_in_r²SCAN_eV": -0.16, "final-state_part_in_r²SCAN_eV": -0.56}], "in_r²SCAN": {"bader_charge_without_and_with_the_hole_e": [-1.34, -0.8], "correction_for_the_hole's_images_already_included_eV": 2.3}}, {"line": "O 1s", "atom": "O5", "which_is": "surface O bonded to Si, and to Nb of the species", "atoms_like_it_with_itself": 1, "bond_lengths_ang": {"Si": [1.65], "species Nb": [1.88]}, "height_over_the_clean_face's_outermost_heavy_atom_ang": -0.2, "binding_energy_eV": {"r²SCAN": 538.12, "HSE06": 538.16, "PBEsol": 538.09}, "shifts": [{"from": "the substrate's own line", "eV": {"r²SCAN": -0.09, "HSE06": -0.01, "PBEsol": -0.07}, "initial-state_part_in_r²SCAN_eV": 0.52, "final-state_part_in_r²SCAN_eV": -0.61}], "in_r²SCAN": {"bader_charge_without_and_with_the_hole_e": [-1.33, -0.79], "correction_for_the_hole's_images_already_included_eV": 2.32}}], "agreement_of_the_functionals": {"shifts_whose_sign_they_agree_on": 4, "shifts_whose_sign_they_disagree_on": 0, "other_shifts_within_0.1_eV_of_zero_in_one_or_more": 1, "their_mean_span": "0.08 eV, or 6% of the shifts' mean size"}, "clean_face's_top_atoms'_binding_energies_in_r²SCAN_eV": ["O bonded to H and Si, 0.0 Å deep: 537.80", "O bonded to H and Si, 0.4 Å deep: 538.92", "O bonded to 2 Si, 2.8 Å deep: 538.15"], "structure": {"about": "In Å, with z along the outward normal. The atoms with lines are numbered, and the rest of the species and the slab's nearest atoms follow.", "cell_ang": [[12.048, 0.0, 0.0], [-0.184, 12.041, 0.0], [0.0, 0.0, 23.0]], "atoms": ["Nb1 0.00 0.00 0.00", "F2 0.10 -0.82 -1.70", "O3 -1.77 -1.54 -0.20", "O4 -1.34 1.15 -0.66", "O5 1.37 1.24 -0.36", "F -0.66 0.11 1.74", "F 1.14 -1.42 0.63", "H -2.48 -1.50 0.45", "Si -1.39 2.41 -1.67", "Si 1.57 2.44 -1.48", "Si -1.99 -2.47 -1.56", "H 1.71 -2.90 -0.07", "O 1.27 -2.64 -3.05", "O -2.49 3.41 -1.11", "O 0.11 3.08 -1.71", "O -1.66 1.83 -3.18", "O -0.72 -3.47 -1.65", "O 1.77 -3.68 -0.63", "O -3.25 -3.46 -1.34", "O 2.62 3.55 -0.91", "O -2.37 -1.53 -2.84", "O 2.15 1.83 -2.89", "O -0.49 -1.12 -4.58", "Si 0.86 -3.74 -1.95", "Si 0.91 -1.97 -4.46", "H -2.50 4.37 -1.29", "Si -1.93 -1.84 -4.38"]}, "run_times": ["the ground state of a slab in VASP, in PBEsol and then r²SCAN and then HSE06, with its answer to a field (103 atoms): 1,353 s on 16 vCPUs (AMD EPYC).", "a core hole of a slab in VASP, in PBEsol and then r²SCAN and then HSE06, 5 runs (103 atoms): 444 to 922 s each on 16 vCPUs (AMD EPYC, Intel Xeon)."]}